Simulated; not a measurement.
{"formula": "Tl3LaSb2Se6", "space_group": "C2/m", "property": "Bader charges", "method": {"name": "r²SCAN+rVV10, with Bader's analysis of the density", "program": "our DFT code", "known_error": "In our tests on over 100 crystals, our DFT code's and VASP's mean charges of an element differed by 0.01 e in the median, and by about 0.3 e at most, in perchlorates, where our DFT code's match a calculation with all the electrons."}, "notes": ["A Bader charge is not an oxidation state: in a salt it's usually smaller, and in an alloy it also counts how the atoms share the space.", "Our own script averages the atoms' charges, and gives any maximum of the density on a bond between two like atoms of a non-metal or metalloid to those atoms.", "The values leave out spin–orbit coupling.", "The remaining notes are on the crystal's structure and ground state.", "Without spin–orbit coupling, a narrow gap in r²SCAN+rVV10 of a compound of Sb, Te, Hg or Tl can be too wide as well as too narrow.", "With spin–orbit coupling a gap in r²SCAN+rVV10 is usually too narrow, so it needn't be nearer the real one than the gap without."], "values": {"mean_charges_e": {"Tl": 0.54, "La": 1.81, "Sb": 1.04, "Se": -0.92}, "mean_basin_volumes_Å3": {"Tl": 30.8, "La": 22.3, "Sb": 22.6, "Se": 32.1}}, "structure": {"cell": {"a": 7.359, "b": 12.699, "c": 7.932, "beta": 107.9}, "sites": [["Tl", "2a", 0, 0, 0], ["Tl", "4g", 0, 0.3372, 0], ["La", "2d", 0, 0.5, 0.5], ["Sb", "4h", 0, 0.1662, 0.5], ["Se", "4i", 0.2237, 0, 0.7088], ["Se", "8j", 0.2448, 0.3279, 0.7152]], "relaxed_in": "r²SCAN+rVV10", "starting_structure": "a calculated one from the Alexandria database"}, "ground_state": {"method": "r²SCAN+rVV10", "program": "our DFT code", "energy_above_hull_meV_per_atom": 12, "magnetic_order": "none"}, "run_times": {"this_property": ["Our DFT code, r²SCAN+rVV10 single point with Bader charges (12 atoms, 5×5×5 k-mesh): 23 s on 16 vCPUs (Intel Xeon)."]}}